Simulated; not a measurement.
{"formula": "BiAlO3", "space_group": "I4/mcm", "property": "orbital make-up of the electronic states", "method": {"name": "r²SCAN, with Löwdin's projections of the states", "program": "our DFT code", "known_error": "In our tests on 61 crystals, our DFT code and VASP agreed within 0.05 eV on a centre and 1 point on a share nine times in ten, but another choice of orbitals often changes a share by 10 to 60% of itself, and typically moves a centre by 0.1 eV, or by 0.3 for an early metal's d and 0.7 for a metal's p."}, "notes": ["Our DFT code projects the states on free atoms' orbitals, made orthogonal by Löwdin's method, and our own script averages over energy, so counts and shares are approximate.", "A shell's centre is the mean energy of the middle 80% of its filled states, over all its element's atoms, and its marks are the means around their 10% and 90% points. Its count includes its share of the bonds, so a formally empty shell has one too.", "What a shell has below the lowest energy that is counted, as in the 2s bands of N, O and F, is left out, so its count can be short.", "Energies are from the valence-band top, and states are counted down to −12 eV, or −17 for Bi 6s. A shell may have gaps between its marks, so its centre is a mean and needn't be a level. Weight in a distant band can pull a mark far out, and the centre too.", "The shares of the highest filled and the lowest empty state are means over any states that are degenerate with them. Those within 0.3 eV can differ, since a flatter band nearby can outweigh that state.", "The rest of the states lies in shells that aren't named, such as most elements' outer s, or in no orbital, as between the atoms.", "These states are calculated without spin–orbit coupling, which would split Bi 6p.", "The remaining notes are on the crystal's structure and ground state.", "With spin–orbit coupling a gap in r²SCAN is usually too narrow, so it needn't be nearer the real one than the gap without."], "caution": "The crystal's structure or ground state is in some doubt; see the notes after the results.", "structure": {"cell": {"a": 5.301, "c": 7.617}, "sites": [["Bi", "4b", 0, 0.5, 0.25], ["Al", "4c", 0, 0, 0], ["O", "4a", 0, 0, 0.25], ["O", "8h", 0.2045, 0.7045, 0]], "relaxed_in": "r²SCAN", "starting_structure": "a calculated one from the Open Quantum Materials Database"}, "values": {"filled_shells": {"Bi 6s": {"electrons_per_atom": 1.8, "centre_eV": -8.46, "lower_mark_eV": -10.2, "upper_mark_eV": -1.0}, "Bi 6p": {"electrons_per_atom": 1.2, "centre_eV": -3.9, "lower_mark_eV": -5.6, "upper_mark_eV": -1.7}, "Al 3p": {"electrons_per_atom": 0.7, "centre_eV": -4.76, "lower_mark_eV": -8.4, "upper_mark_eV": -2.5}, "O 2p": {"electrons_per_atom": 5.1, "centre_eV": -2.71, "lower_mark_eV": -5.7, "upper_mark_eV": -0.7}}, "shares_within_0.3_eV_of_the_valence_band_top_percent": {"O 2p": 85, "Bi 6s": 12, "Bi 6p": 1, "the rest": 2}, "shares_within_0.3_eV_of_the_conduction_band_bottom_percent": {"Bi 6p": 79, "O 2p": 6, "the rest": 14}, "shares_of_the_highest_filled_state_percent": {"O 2p": 87, "Bi 6s": 12, "the rest": 1}, "shares_of_the_lowest_empty_state_percent": {"Bi 6p": 82, "O 2p": 3, "the rest": 15}}, "ground_state": {"method": "r²SCAN", "program": "our DFT code", "energy_above_hull_meV_per_atom": 93, "magnetic_order": "none"}, "notes_on_the_results": {"notes": ["The remaining notes are on the crystal's structure and ground state.", "Another structure of this formula, one built by analogy with a form of BiGaO₃, in space group Pcca, lies 46 meV per atom below the crystal.", "Another structure of this formula, a measured one (COD 4002369) in space group R3c, lies 39 meV per atom below the crystal.", "Without spin–orbit coupling, a wide gap in r²SCAN of an oxide of Bi is typically within about 10% of the measured edge of absorption."]}, "run_times": {"this_property": ["Our DFT code, r²SCAN single point with density of states (10 atoms, 7×7×7 k-mesh, 15×15×15 k-mesh for the density of states): 10 s on 16 vCPUs (AMD EPYC)."]}}